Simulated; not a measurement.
{"formula": "VP", "space_group": "P6_3/mmc", "property": "relaxed structure and formation energy", "method": {"name": "r²SCAN", "program": "dft", "known_error": "On magnetic metals in our tests, it missed measured formation enthalpies by 0.08 eV per atom and volumes by 2% on average."}, "notes": ["A learned potential took the relaxation's first steps, and DFT finished it. No distortion of lower symmetry was looked for, except any that an order of spins or orbitals brings, so the crystal may be unstable against one.", "The hull is built from a list of measured and predicted phases of these elements, in the same method. Most of those were relaxed by a learned potential and then loosely by DFT, which in a few left the potential's cell as it was.", "In our tests the cohesive energies of 22 transition metals missed by 0.4 eV per atom on average, and a compound carries its elements' errors in proportion.", "The states at the Fermi level are averaged over about 0.1 eV.", "The formation energy is relative to bcc V and black P (measured enthalpies start from red P or else from white P, which lies higher).", "A non-collinear magnetic order, of which none was calculated, may be lower.", "r²SCAN can give a metal moments that are too large, or that the real one lacks, and can choose the wrong order."], "caution": "Some of these results are doubtful; see the notes after them.", "values": {"formation_energy_eV_per_atom": -0.918, "energy_above_hull_meV_per_atom": 0, "cohesive_energy_eV_per_atom": 4.95, "band_gap_eV": 0.0, "states_at_fermi_level_per_eV_per_atom": 0.38, "unenhanced_sommerfeld_coefficient_mJ_per_K2_per_mol_of_atoms": 0.9, "density_g_per_cm3": 4.86, "volume_Å3_per_atom": 13.99, "magnetic_order": "antiferromagnetic", "kind_of_order_is_decided_in_this_method": true, "net_moment_μB_per_formula_unit": 0.0, "dimensions_of_bonding": 3, "is_polar": false, "nearest_neighbours_Å": {"V–P": 2.42}, "neighbours": {"V": "6 P at 2.42 Å and 8 V (2 at 3.03 and 6 at 3.27 Å) [VP₆ octahedron, angles 85 to 95°]", "P": "6 V at 2.42 Å"}, "lowest_mixture_of_other_formulas": [{"formula": "V4P3", "space_group": "Cmcm", "share_of_atoms": 0.7, "formation_energy_eV_per_atom": -0.933, "structure_is_from": "the Materials Project"}, {"formula": "VP2", "space_group": "C2/m", "share_of_atoms": 0.3, "formation_energy_eV_per_atom": -0.66, "structure_is_from": "the Materials Project"}], "energy_above_that_mixture_meV_per_atom": -67}, "measured": ["Measured at an unlisted temperature: a = 3.180 Å and c = 6.220 Å (Acta Chemica Scandinavica 8, 226, 1954; COD 1539250). The relaxed volume is 2.7% larger.", "Measured: density 4.7 g/cm³ (NiAs type, 298 K).", "Measured: density 4.993 g/cm³ (X-ray).", "Measured: formation enthalpy -255.2 kJ/mol, or -1.322 eV/atom (298 K).", "Measured: formation enthalpy -255.2 kJ/mol, or -1.322 eV/atom (298 K, relative to red phosphorus).", "Measured: formation enthalpy -255.2 kJ/mol (298 K, relative to red phosphorus).", "Measured: volume 13.62 Å³/atom (diffraction)."], "structure": {"cell": {"a": 3.267, "c": 6.053}, "sites": [["V", "2a", 0, 0, 0], ["P", "2c", "1/3", "2/3", 0.25]], "relaxed_in": "r²SCAN", "before_relaxation": {"source": "a measured one from the Crystallography Open Database", "space_group": "P6_3/mmc", "cell": {"a": 3.18, "c": 6.22}, "sites": [["V", "2a", 0, 0, 0], ["P", "2c", "1/3", "2/3", 0.25]]}}, "notes_on_the_results": {"notes": ["Only estimates put some other structures of this formula higher, so one may still be lower. They rest partly on a stored DFT result in the DFT code's r²SCAN+rVV10, shifted by a fit to the scale of the DFT code's r²SCAN, and partly on a structure that a learned potential relaxed, and DFT didn't. The nearest are in space groups Pnma and I4_1md, and are estimated to lie about 50 and 55 meV per atom higher.", "The relaxed crystal is itself among the listed phases, one from the Materials Project, and the Materials Project or the COD lists a sample in its space group.", "In its magnetic order, a distortion strains the crystal by up to 0.3%, which is averaged out in the structure that is given."]}, "run_times": {"relaxation_and_ground_state": ["r²SCAN single point, 17 runs: from 2 s (4 atoms, 1,029 k-points, light settings) to 2.7 min (8 atoms, 576 k-points, spin-polarised, light settings) on 4 vCPUs, summing to 5.9 min.", "r²SCAN single point, 5 runs (spin-polarised): from 17 s (16 atoms, 336 k-points, light settings) to 24 s (8 atoms, 792 k-points) on 16 vCPUs, summing to 98 s.", "r²SCAN relaxation (4 atoms, 864 k-points, 4 steps): 10 s on 4 vCPUs (AMD EPYC).", "r²SCAN relaxation, 2 runs: 6 s (4 atoms, 4,851 k-points, 4 steps) and 44 s (8 atoms, 360 k-points, spin-polarised, 8 steps) on 16 vCPUs (AMD EPYC).", "r²SCAN single point with band energies (8 atoms, 792 k-points, bands at 312 k-points, spin-polarised): 40 s on 16 vCPUs (AMD EPYC).", "Together these used 74 vCPU-minutes."]}}